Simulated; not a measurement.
{"material": "amorphous Si₀.₇Ti₀.₃O₂ on 4H-SiC", "family": "amorphous insulators on GaN and silicon carbide", "design": {"channel": "4H-SiC", "host": "Si", "guest": "Ti", "share": 0.3, "nitrogen": 0}, "what": "one periodic stack of amorphous Si₀.₇Ti₀.₃O₂ and 4H-SiC(0001), with two interfaces", "formula": "Ti10C120H24O80Si144", "method": "Quenched from the melt with the learned potential PET-MAD, and partly relaxed in r²SCAN with the channel's inner planes held. The barriers use this stack's line-up, HSE06 edges for the channel, and dielectric-dependent PBE0 edges for the vibrating glass. The channel is two mirrored halves, whose backs are capped with hydrogen and face each other across a gap.", "check_against_measurements": {"summary": "Barriers for holes were compared with 18 photoemission values from three groups, mostly of simple oxides on GaN. A change of insulator within one group's values was 0.63 eV off, against 1.03 eV for predicting no change, but among the metal oxides alone it was hardly better than predicting no change. Barriers for electrons failed the same check (1.6 eV off, no better than no change), and oxynitrides, the interface's own dipole and the other properties are unchecked.", "properties": {"barrier for holes": {"bar": "missed, with an error in a change of 0.63 eV, where 0.5 was allowed and predicting no change gives 1.03", "least_change_taken_as_resolved": "0.65 eV"}}, "failed": {"barrier for electrons": "an error in a change of 1.63 eV, against a bar of 0.50 and 1.60 for predicting no change"}}, "known_limit": "Against 12 measured cases on GaN and SiC, ten of this method's conduction edges were within about 0.8 eV, as often high as low. MgO's was about 3 eV too low, and that of an oxide of Al and Ti 1.5 eV too high. So a change in the barrier for electrons between insulators was no better than predicting none.", "caveats": ["By our own rule, a cell is partly crystallised if its cations' strongest Bragg peak is over half a perfect crystal's. Glassy ones have 0.15 to 0.4 of it, and some lie between.", "The hybrid's gaps of these glasses can miss those of real films by about 2 eV either way. Silica's is 9.9 eV against a measured 8.9 (Afanas'ev and Stesmans, 2000), and MgO's barriers on GaN are 2.3 eV for holes and 0.1 for electrons, against a measured 1.2 and 2.8 (Supardan and colleagues, 2019)."], "against_photoemission": "This very pair wasn't compared. In the check's SiO₂ on 4H-SiC, the insulator's conduction edge over the channel's valence edge is 0.13 eV above one group's measured value, and the barrier for holes is 0.88 eV above one group's measured value. This design may miss by another amount.", "quench_ps": 13.8, "partly_crystallised": false, "strongest_bragg_peak_of_the_cations": 0.177, "barriers_ev": {"electrons": 0.769, "holes": 3.305}, "r2scan_gap_at_one_k_point_ev": 1.851, "largest_force_left_ev_angstrom": 0.053, "structure_from_learned_potential": {"lattice_angstrom": [[9.228, 5.328, 0.0], [-9.228, 5.328, 0.0], [0.0, 0.0, 44.287]], "sites_fractional": [["Si", 0.0047, 0.5091, 0.6175], ["Si", 0.1657, 0.8371, 0.6171], ["Si", 0.0006, 0.9978, 0.6173], ["Si", 0.1609, 0.3318, 0.6204], ["Si", 0.3393, 0.6797, 0.6203], ["Si", 0.3381, 0.1711, 0.619], ["Si", 0.4961, 0.5, 0.6207], ["Si", 0.6647, 0.8379, 0.6192], ["Si", 0.5007, 0.0098, 0.6184], ["Si", 0.683, 0.3398, 0.6186], ["Si", 0.8349, 0.6712, 0.617], ["Si", 0.835, 0.1635, 0.6173], ["C", 0.172, 0.6726, 0.6046], ["C", 0.3332, 0.0038, 0.604], ["C", 0.169, 0.1696, 0.6055], ["C", 0.3302, 0.503, 0.6069], ["C", 0.502, 0.8417, 0.6044], ["C", 0.5078, 0.338, 0.6062], ["C", 0.6634, 0.668, 0.6059], ["C", 0.834, 0.9977, 0.6037], ["C", 0.6703, 0.1689, 0.604], ["C", 0.8381, 0.507, 0.6032], ["C", 0.0004, 0.8347, 0.6021], ["C", 0.9993, 0.3364, 0.6046], ["Si", 0.168, 0.6676, 0.5619], ["Si", 0.3331, 0.0005, 0.5617], ["Si", 0.1672, 0.1673, 0.5623], ["Si", 0.3324, 0.5005, 0.563], ["Si", 0.5002, 0.8349, 0.562], ["Si", 0.5017, 0.3345, 0.5626], ["Si", 0.6655, 0.6667, 0.5625], ["Si", 0.833, 0.9989, 0.5615], ["Si", 0.6671, 0.1668, 0.5616], ["Si", 0.8339, 0.501, 0.5612], ["Si", 0.0, 0.8335, 0.5608], ["Si", 0.0, 0.3339, 0.562], ["C", 0.1667, 0.5, 0.5478], ["C", 0.3333, 0.8333, 0.5478], ["C", 0.1667, 1.0, 0.5478], ["C", 0.3333, 0.3333, 0.5478], ["C", 0.5, 0.6667, 0.5478], ["C", 0.5, 0.1667, 0.5478], ["C", 0.6667, 0.5, 0.5478], ["C", 0.8333, 0.8333, 0.5478], ["C", 0.6667, 1.0, 0.5478], ["C", 0.8333, 0.3333, 0.5478], ["C", 0.0, 0.6667, 0.5478], ["C", 0.0, 0.1667, 0.5478], ["Si", 0.1667, 0.5, 0.5051], ["Si", 0.3333, 0.8333, 0.5051], ["Si", 0.1667, 1.0, 0.5051], ["Si", 0.3333, 0.3333, 0.5051], ["Si", 0.5, 0.6667, 0.5051], ["Si", 0.5, 0.1667, 0.5051], ["Si", 0.6667, 0.5, 0.5051], ["Si", 0.8333, 0.8333, 0.5051], ["Si", 0.6667, 1.0, 0.5051], ["Si", 0.8333, 0.3333, 0.5051], ["Si", 0.0, 0.6667, 0.5051], ["Si", 0.0, 0.1667, 0.5051], ["C", 0.1667, 0.6667, 0.4908], ["C", 0.3333, 0.0, 0.4908], ["C", 0.1667, 0.1667, 0.4908], ["C", 0.3333, 0.5, 0.4908], ["C", 0.5, 0.8333, 0.4908], ["C", 0.5, 0.3333, 0.4908], ["C", 0.6667, 0.6667, 0.4908], ["C", 0.8333, 0.0, 0.4908], ["C", 0.6667, 0.1667, 0.4908], ["C", 0.8333, 0.5, 0.4908], ["C", 0.0, 0.8333, 0.4908], ["C", 0.0, 0.3333, 0.4908], ["Si", 0.1667, 0.6667, 0.4482], ["Si", 0.3333, 0.0, 0.4482], ["Si", 0.1667, 0.1667, 0.4482], ["Si", 0.3333, 0.5, 0.4482], ["Si", 0.5, 0.8333, 0.4482], ["Si", 0.5, 0.3333, 0.4482], ["Si", 0.6667, 0.6667, 0.4482], ["Si", 0.8333, 0.0, 0.4482], ["Si", 0.6667, 0.1667, 0.4482], ["Si", 0.8333, 0.5, 0.4482], ["Si", 0.0, 0.8333, 0.4482], ["Si", 0.0, 0.3333, 0.4482], ["C", 1.0, 0.5, 0.4341], ["C", 0.1667, 0.8333, 0.4341], ["C", 0.0, 0.0, 0.4341], ["C", 0.1667, 0.3333, 0.4341], ["C", 0.3333, 0.6667, 0.4341], ["C", 0.3333, 0.1667, 0.4341], ["C", 0.5, 0.5, 0.4341], ["C", 0.6667, 0.8333, 0.4341], ["C", 0.5, 1.0, 0.4341], ["C", 0.6667, 0.3333, 0.4341], ["C", 0.8333, 0.6667, 0.4341], ["C", 0.8333, 0.1667, 0.4341], ["Si", 1.0, 0.5, 0.3914], ["Si", 0.1667, 0.8333, 0.3914], ["Si", 0.0, 0.0, 0.3914], ["Si", 0.1667, 0.3333, 0.3914], ["Si", 0.3333, 0.6667, 0.3914], ["Si", 0.3333, 0.1667, 0.3914], ["Si", 0.5, 0.5, 0.3914], ["Si", 0.6667, 0.8333, 0.3914], ["Si", 0.5, 1.0, 0.3914], ["Si", 0.6667, 0.3333, 0.3914], ["Si", 0.8333, 0.6667, 0.3914], ["Si", 0.8333, 0.1667, 0.3914], ["C", 0.1667, 0.6667, 0.3771], ["C", 0.3333, 0.0, 0.3771], ["C", 0.1667, 0.1667, 0.3771], ["C", 0.3333, 0.5, 0.3771], ["C", 0.5, 0.8333, 0.3771], ["C", 0.5, 0.3333, 0.3771], ["C", 0.6667, 0.6667, 0.3771], ["C", 0.8333, 0.0, 0.3771], ["C", 0.6667, 0.1667, 0.3771], ["C", 0.8333, 0.5, 0.3771], ["C", 0.0, 0.8333, 0.3771], ["C", 0.0, 0.3333, 0.3771], ["H", 0.1667, 0.6667, 0.353], ["H", 0.3333, 0.0, 0.353], ["H", 0.1667, 0.1667, 0.353], ["H", 0.3333, 0.5, 0.353], ["H", 0.5, 0.8333, 0.353], ["H", 0.5, 0.3333, 0.353], ["H", 0.6667, 0.6667, 0.353], ["H", 0.8333, 0.0, 0.353], ["H", 0.6667, 0.1667, 0.353], ["H", 0.8333, 0.5, 0.353], ["H", 0.0, 0.8333, 0.353], ["H", 0.0, 0.3333, 0.353], ["Si", 0.9987, 0.4984, 0.9972], ["Si", 0.1657, 0.8332, 0.0], ["Si", 0.992, 0.9941, 0.9994], ["Si", 0.1616, 0.3284, 0.0027], ["Si", 0.328, 0.6637, 0.0019], ["Si", 0.3304, 0.1644, 0.0004], ["Si", 0.4873, 0.4977, 0.9983], ["Si", 0.6594, 0.835, 0.0015], ["Si", 0.4967, 0.0029, 0.0008], ["Si", 0.658, 0.3335, 0.9994], ["Si", 0.8281, 0.6682, 0.9987], ["Si", 0.8265, 0.1635, 0.9999], ["C", 0.161, 0.6644, 0.0139], ["C", 0.3305, 0.9987, 0.0148], ["C", 0.1605, 0.1601, 0.014], ["C", 0.3278, 0.4978, 0.0162], ["C", 0.4931, 0.8339, 0.015], ["C", 0.4939, 0.3355, 0.0141], ["C", 0.6587, 0.6645, 0.0127], ["C", 0.8295, 0.9992, 0.0149], ["C", 0.6631, 0.1687, 0.0145], ["C", 0.8307, 0.5001, 0.0117], ["C", 0.9969, 0.831, 0.0139], ["C", 0.9936, 0.331, 0.0135], ["Si", 0.1651, 0.6659, 0.0567], ["Si", 0.3331, 0.9997, 0.0571], ["Si", 0.1655, 0.165, 0.0568], ["Si", 0.3332, 0.4997, 0.0577], ["Si", 0.4988, 0.8337, 0.0573], ["Si", 0.499, 0.3342, 0.0566], ["Si", 0.665, 0.6657, 0.0562], ["Si", 0.8331, 0.0001, 0.057], ["Si", 0.6661, 0.1672, 0.0569], ["Si", 0.8334, 0.5002, 0.0557], ["Si", 0.9995, 0.8329, 0.0566], ["Si", 0.9984, 0.3332, 0.0566], ["C", 0.1667, 0.5, 0.0709], ["C", 0.3333, 0.8333, 0.0709], ["C", 0.1667, 1.0, 0.0709], ["C", 0.3333, 0.3333, 0.0709], ["C", 0.5, 0.6667, 0.0709], ["C", 0.5, 0.1667, 0.0709], ["C", 0.6667, 0.5, 0.0709], ["C", 0.8333, 0.8333, 0.0709], ["C", 0.6667, 1.0, 0.0709], ["C", 0.8333, 0.3333, 0.0709], ["C", 0.0, 0.6667, 0.0709], ["C", 0.0, 0.1667, 0.0709], ["Si", 0.1667, 0.5, 0.1137], ["Si", 0.3333, 0.8333, 0.1137], ["Si", 0.1667, 1.0, 0.1137], ["Si", 0.3333, 0.3333, 0.1137], ["Si", 0.5, 0.6667, 0.1137], ["Si", 0.5, 0.1667, 0.1137], ["Si", 0.6667, 0.5, 0.1137], ["Si", 0.8333, 0.8333, 0.1137], ["Si", 0.6667, 1.0, 0.1137], ["Si", 0.8333, 0.3333, 0.1137], ["Si", 0.0, 0.6667, 0.1137], ["Si", 0.0, 0.1667, 0.1137], ["C", 0.1667, 0.6667, 0.1279], ["C", 0.3333, 0.0, 0.1279], ["C", 0.1667, 0.1667, 0.1279], ["C", 0.3333, 0.5, 0.1279], ["C", 0.5, 0.8333, 0.1279], ["C", 0.5, 0.3333, 0.1279], ["C", 0.6667, 0.6667, 0.1279], ["C", 0.8333, 0.0, 0.1279], ["C", 0.6667, 0.1667, 0.1279], ["C", 0.8333, 0.5, 0.1279], ["C", 0.0, 0.8333, 0.1279], ["C", 0.0, 0.3333, 0.1279], ["Si", 0.1667, 0.6667, 0.1706], ["Si", 0.3333, 0.0, 0.1706], ["Si", 0.1667, 0.1667, 0.1706], ["Si", 0.3333, 0.5, 0.1706], ["Si", 0.5, 0.8333, 0.1706], ["Si", 0.5, 0.3333, 0.1706], ["Si", 0.6667, 0.6667, 0.1706], ["Si", 0.8333, 0.0, 0.1706], ["Si", 0.6667, 0.1667, 0.1706], ["Si", 0.8333, 0.5, 0.1706], ["Si", 0.0, 0.8333, 0.1706], ["Si", 0.0, 0.3333, 0.1706], ["C", 1.0, 0.5, 0.1847], ["C", 0.1667, 0.8333, 0.1847], ["C", 0.0, 0.0, 0.1847], ["C", 0.1667, 0.3333, 0.1847], ["C", 0.3333, 0.6667, 0.1847], ["C", 0.3333, 0.1667, 0.1847], ["C", 0.5, 0.5, 0.1847], ["C", 0.6667, 0.8333, 0.1847], ["C", 0.5, 1.0, 0.1847], ["C", 0.6667, 0.3333, 0.1847], ["C", 0.8333, 0.6667, 0.1847], ["C", 0.8333, 0.1667, 0.1847], ["Si", 1.0, 0.5, 0.2274], ["Si", 0.1667, 0.8333, 0.2274], ["Si", 0.0, 0.0, 0.2274], ["Si", 0.1667, 0.3333, 0.2274], ["Si", 0.3333, 0.6667, 0.2274], ["Si", 0.3333, 0.1667, 0.2274], ["Si", 0.5, 0.5, 0.2274], ["Si", 0.6667, 0.8333, 0.2274], ["Si", 0.5, 1.0, 0.2274], ["Si", 0.6667, 0.3333, 0.2274], ["Si", 0.8333, 0.6667, 0.2274], ["Si", 0.8333, 0.1667, 0.2274], ["C", 0.1667, 0.6667, 0.2417], ["C", 0.3333, 0.0, 0.2417], ["C", 0.1667, 0.1667, 0.2417], ["C", 0.3333, 0.5, 0.2417], ["C", 0.5, 0.8333, 0.2417], ["C", 0.5, 0.3333, 0.2417], ["C", 0.6667, 0.6667, 0.2417], ["C", 0.8333, 0.0, 0.2417], ["C", 0.6667, 0.1667, 0.2417], ["C", 0.8333, 0.5, 0.2417], ["C", 0.0, 0.8333, 0.2417], ["C", 0.0, 0.3333, 0.2417], ["H", 0.1667, 0.6667, 0.2658], ["H", 0.3333, 0.0, 0.2658], ["H", 0.1667, 0.1667, 0.2658], ["H", 0.3333, 0.5, 0.2658], ["H", 0.5, 0.8333, 0.2658], ["H", 0.5, 0.3333, 0.2658], ["H", 0.6667, 0.6667, 0.2658], ["H", 0.8333, 0.0, 0.2658], ["H", 0.6667, 0.1667, 0.2658], ["H", 0.8333, 0.5, 0.2658], ["H", 0.0, 0.8333, 0.2658], ["H", 0.0, 0.3333, 0.2658], ["O", 0.2027, 0.476, 0.9207], ["Ti", 0.495, 0.1985, 0.9365], ["Si", 0.9802, 0.2161, 0.6772], ["O", 0.7659, 0.5036, 0.876], ["Ti", 0.0571, 0.7567, 0.7354], ["O", 0.6127, 0.5154, 0.7055], ["O", 0.6345, 0.3281, 0.9631], ["O", 0.1749, 0.6766, 0.7285], ["O", 0.8316, 0.4821, 0.7052], ["O", 0.7079, 0.9576, 0.8587], ["O", 0.3865, 0.2389, 0.9088], ["O", 0.3386, 0.1961, 0.7472], ["O", 0.0157, 0.5744, 0.8212], ["O", 0.3223, 0.5592, 0.7629], ["O", 0.3562, 0.1761, 0.6558], ["O", 0.9263, 0.9397, 0.7645], ["Ti", 0.6851, 0.2084, 0.8199], ["O", 0.5645, 0.2467, 0.6987], ["Si", 0.2961, 0.4879, 0.9509], ["O", 0.2608, 0.7776, 0.8434], ["O", 0.6341, 0.9733, 0.9142], ["O", 0.981, 0.1095, 0.7031], ["O", 0.115, 0.0559, 0.8835], ["Si", 0.6577, 0.999, 0.9489], ["Si", 0.8773, 0.4187, 0.6768], ["O", 0.1025, 0.2449, 0.7576], ["O", 0.148, 0.6822, 0.9149], ["Si", 0.145, 0.7407, 0.8161], ["Si", 0.346, 0.6871, 0.8508], ["O", 0.9119, 0.6801, 0.7644], ["O", 0.9941, 0.8141, 0.7033], ["Si", 0.9712, 0.4389, 0.7992], ["O", 0.4353, 0.6899, 0.8206], ["O", 0.4853, 0.0478, 0.7493], ["Ti", 0.5155, 0.6961, 0.784], ["O", 0.4435, 0.7369, 0.8804], ["Si", 0.6615, 0.403, 0.7154], ["O", 0.0102, 0.233, 0.8699], ["Ti", 0.6418, 0.8297, 0.8893], ["O", 0.6462, 0.8416, 0.656], ["Si", 0.6831, 0.5612, 0.8541], ["O", 0.8548, 0.6879, 0.6537], ["O", 0.5118, 0.4276, 0.8517], ["O", 0.1818, 0.8387, 0.9635], ["Si", 0.5817, 0.9759, 0.7382], ["O", 0.3458, 0.1551, 0.9646], ["Ti", 0.6159, 0.4508, 0.7858], ["O", 0.5397, 0.923, 0.7031], ["Si", 0.8893, 0.8305, 0.9399], ["O", 0.008, 0.5254, 0.6544], ["O", 0.8261, 0.6873, 0.9622], ["Si", 0.7755, 0.3628, 0.8875], ["O", 0.6476, 0.3819, 0.7514], ["O", 0.9961, 0.9731, 0.6541], ["O", 0.3216, 0.6419, 0.9653], ["O", 0.7988, 0.3548, 0.795], ["Si", 0.2841, 0.096, 0.8892], ["O", 0.7752, 0.8329, 0.9176], ["O", 0.2214, 0.5161, 0.8556], ["O", 0.2893, 0.9698, 0.9097], ["Ti", 0.8929, 0.7946, 0.792], ["Si", 0.9984, 0.8306, 0.6676], ["O", 0.7345, 0.3457, 0.654], ["Si", 0.2031, 0.6127, 0.7595], ["O", 0.7563, 0.0804, 0.7417], ["O", 0.3305, 0.3957, 0.7129], ["O", 0.9397, 0.3269, 0.6938], ["O", 0.8025, 0.1411, 0.963], ["Si", 0.0702, 0.514, 0.9249], ["O", 0.3431, 0.1148, 0.8548], ["Ti", 0.3958, 0.2749, 0.8304], ["O", 0.6485, 0.8572, 0.9655], ["Si", 0.7701, 0.9626, 0.8258], ["O", 0.5372, 0.8397, 0.7606], ["O", 0.4898, 0.6676, 0.7008], ["O", 0.8453, 0.1428, 0.6534], ["O", 0.5184, 0.0182, 0.9627], ["O", 0.6807, 0.6981, 0.8667], ["Si", 0.1594, 0.8284, 0.9272], ["O", 0.1453, 0.839, 0.6537], ["O", 0.3232, 0.0152, 0.7024], ["O", 0.0112, 0.4967, 0.9601], ["Si", 0.4691, 0.511, 0.6935], ["O", 0.933, 0.4185, 0.9031], ["Si", 0.3396, 0.0502, 0.7386], ["O", 0.741, 0.5806, 0.8182], ["O", 0.4714, 0.4891, 0.6571], ["O", 0.0622, 0.8344, 0.8132], ["O", 0.1294, 0.3035, 0.657], ["O", 0.9425, 0.0093, 0.8324], ["Ti", 0.9337, 0.0894, 0.7431], ["O", 0.0236, 0.3377, 0.8157], ["O", 0.6084, 0.6023, 0.769], ["O", 0.174, 0.3369, 0.9664], ["Si", 0.4401, 0.1194, 0.6778], ["O", 0.2284, 0.7335, 0.7856], ["O", 0.7304, 0.0709, 0.8078], ["Ti", 0.2939, 0.34, 0.7528], ["O", 0.5363, 0.2478, 0.8104], ["O", 0.3631, 0.72, 0.6568], ["Si", 0.0547, 0.1152, 0.8578], ["O", 0.6439, 0.253, 0.9086], ["O", 0.4983, 0.0372, 0.655], ["Si", 0.5085, 0.7956, 0.679], ["O", 0.4065, 0.3751, 0.7922], ["O", 0.9722, 0.973, 0.9627], ["O", 0.7205, 0.819, 0.8053], ["O", 0.1964, 0.253, 0.8382], ["O", 0.4508, 0.495, 0.961], ["O", 0.1888, 0.9224, 0.7523], ["Si", 0.1167, 0.356, 0.8454], ["O", 0.011, 0.824, 0.9195], ["O", 0.0426, 0.4755, 0.7663], ["O", 0.7571, 0.2712, 0.8561]]}, "structure_after_r2scan": {"lattice_angstrom": [[9.228, 5.328, 0.0], [-9.228, 5.328, 0.0], [0.0, 0.0, 44.287]], "sites_fractional": [["Si", 0.0061, 0.5072, 0.6175], ["Si", 0.1674, 0.8358, 0.6172], ["Si", 0.002, 0.9968, 0.6176], ["Si", 0.1632, 0.3315, 0.6203], ["Si", 0.3412, 0.6783, 0.6204], ["Si", 0.3395, 0.1694, 0.6193], ["Si", 0.4982, 0.4985, 0.6208], ["Si", 0.6665, 0.8362, 0.6191], ["Si", 0.5026, 0.008, 0.6182], ["Si", 0.6841, 0.338, 0.6186], ["Si", 0.8367, 0.6701, 0.6174], ["Si", 0.8372, 0.1626, 0.6175], ["C", 0.1734, 0.6714, 0.6048], ["C", 0.3347, 0.0025, 0.6041], ["C", 0.1705, 0.1687, 0.6058], ["C", 0.3325, 0.5023, 0.6071], ["C", 0.5037, 0.8404, 0.6044], ["C", 0.5087, 0.3366, 0.6064], ["C", 0.6652, 0.6665, 0.6061], ["C", 0.8355, 0.9969, 0.6039], ["C", 0.6721, 0.1676, 0.6042], ["C", 0.8393, 0.5059, 0.6034], ["C", 0.0018, 0.8339, 0.6023], ["C", 0.0011, 0.3355, 0.6046], ["Si", 0.1683, 0.6675, 0.562], ["Si", 0.3333, 0.0003, 0.5618], ["Si", 0.1675, 0.167, 0.5624], ["Si", 0.3326, 0.5004, 0.563], ["Si", 0.5005, 0.8347, 0.562], ["Si", 0.502, 0.3342, 0.5627], ["Si", 0.6659, 0.6663, 0.5626], ["Si", 0.8332, 0.9987, 0.5616], ["Si", 0.6675, 0.1665, 0.5617], ["Si", 0.834, 0.5009, 0.5614], ["Si", 0.0001, 0.8333, 0.5609], ["Si", 0.0002, 0.3337, 0.562], ["C", 0.1667, 0.5, 0.5478], ["C", 0.3333, 0.8333, 0.5478], ["C", 0.1667, 1.0, 0.5478], ["C", 0.3333, 0.3333, 0.5478], ["C", 0.5, 0.6667, 0.5478], ["C", 0.5, 0.1667, 0.5478], ["C", 0.6667, 0.5, 0.5478], ["C", 0.8333, 0.8333, 0.5478], ["C", 0.6667, 1.0, 0.5478], ["C", 0.8333, 0.3333, 0.5478], ["C", 0.0, 0.6667, 0.5478], ["C", 0.0, 0.1667, 0.5478], ["Si", 0.1667, 0.5, 0.5051], ["Si", 0.3333, 0.8333, 0.5051], ["Si", 0.1667, 1.0, 0.5051], ["Si", 0.3333, 0.3333, 0.5051], ["Si", 0.5, 0.6667, 0.5051], ["Si", 0.5, 0.1667, 0.5051], ["Si", 0.6667, 0.5, 0.5051], ["Si", 0.8333, 0.8333, 0.5051], ["Si", 0.6667, 1.0, 0.5051], ["Si", 0.8333, 0.3333, 0.5051], ["Si", 0.0, 0.6667, 0.5051], ["Si", 0.0, 0.1667, 0.5051], ["C", 0.1667, 0.6667, 0.4908], ["C", 0.3333, 0.0, 0.4908], ["C", 0.1667, 0.1667, 0.4908], ["C", 0.3333, 0.5, 0.4908], ["C", 0.5, 0.8333, 0.4908], ["C", 0.5, 0.3333, 0.4908], ["C", 0.6667, 0.6667, 0.4908], ["C", 0.8333, 0.0, 0.4908], ["C", 0.6667, 0.1667, 0.4908], ["C", 0.8333, 0.5, 0.4908], ["C", 0.0, 0.8333, 0.4908], ["C", 0.0, 0.3333, 0.4908], ["Si", 0.1667, 0.6667, 0.4482], ["Si", 0.3333, 0.0, 0.4482], ["Si", 0.1667, 0.1667, 0.4482], ["Si", 0.3333, 0.5, 0.4482], ["Si", 0.5, 0.8333, 0.4482], ["Si", 0.5, 0.3333, 0.4482], ["Si", 0.6667, 0.6667, 0.4482], ["Si", 0.8333, 0.0, 0.4482], ["Si", 0.6667, 0.1667, 0.4482], ["Si", 0.8333, 0.5, 0.4482], ["Si", 0.0, 0.8333, 0.4482], ["Si", 0.0, 0.3333, 0.4482], ["C", 1.0, 0.5, 0.4341], ["C", 0.1667, 0.8333, 0.4341], ["C", 0.0, 0.0, 0.4341], ["C", 0.1667, 0.3333, 0.4341], ["C", 0.3333, 0.6667, 0.4341], ["C", 0.3333, 0.1667, 0.4341], ["C", 0.5, 0.5, 0.4341], ["C", 0.6667, 0.8333, 0.4341], ["C", 0.5, 1.0, 0.4341], ["C", 0.6667, 0.3333, 0.4341], ["C", 0.8333, 0.6667, 0.4341], ["C", 0.8333, 0.1667, 0.4341], ["Si", 1.0, 0.5, 0.3914], ["Si", 0.1667, 0.8333, 0.3914], ["Si", 0.0, 0.0, 0.3914], ["Si", 0.1667, 0.3333, 0.3914], ["Si", 0.3333, 0.6667, 0.3914], ["Si", 0.3333, 0.1667, 0.3914], ["Si", 0.5, 0.5, 0.3914], ["Si", 0.6667, 0.8333, 0.3914], ["Si", 0.5, 1.0, 0.3914], ["Si", 0.6667, 0.3333, 0.3914], ["Si", 0.8333, 0.6667, 0.3914], ["Si", 0.8333, 0.1667, 0.3914], ["C", 0.1667, 0.6667, 0.3771], ["C", 0.3333, 0.0, 0.3771], ["C", 0.1667, 0.1667, 0.3771], ["C", 0.3333, 0.5, 0.3771], ["C", 0.5, 0.8333, 0.3771], ["C", 0.5, 0.3333, 0.3771], ["C", 0.6667, 0.6667, 0.3771], ["C", 0.8333, 0.0, 0.3771], ["C", 0.6667, 0.1667, 0.3771], ["C", 0.8333, 0.5, 0.3771], ["C", 0.0, 0.8333, 0.3771], ["C", 0.0, 0.3333, 0.3771], ["H", 0.1667, 0.6667, 0.353], ["H", 0.3333, 0.0, 0.353], ["H", 0.1667, 0.1667, 0.353], ["H", 0.3333, 0.5, 0.353], ["H", 0.5, 0.8333, 0.353], ["H", 0.5, 0.3333, 0.353], ["H", 0.6667, 0.6667, 0.353], ["H", 0.8333, 0.0, 0.353], ["H", 0.6667, 0.1667, 0.353], ["H", 0.8333, 0.5, 0.353], ["H", 0.0, 0.8333, 0.353], ["H", 0.0, 0.3333, 0.353], ["Si", 1.0, 0.4967, 0.9973], ["Si", 0.1668, 0.8314, 0.0002], ["Si", 0.9933, 0.993, 0.9996], ["Si", 0.1627, 0.3274, 0.0026], ["Si", 0.3291, 0.6626, 0.0019], ["Si", 0.3318, 0.1633, 0.0003], ["Si", 0.4895, 0.4968, 0.9987], ["Si", 0.6607, 0.8335, 0.0015], ["Si", 0.4979, 0.0014, 0.0008], ["Si", 0.66, 0.3328, 0.9997], ["Si", 0.83, 0.667, 0.9991], ["Si", 0.8273, 0.1617, 0.9998], ["C", 0.1622, 0.6631, 0.0139], ["C", 0.3314, 0.9974, 0.0146], ["C", 0.1619, 0.1595, 0.0138], ["C", 0.329, 0.4969, 0.0162], ["C", 0.4943, 0.8326, 0.0149], ["C", 0.4955, 0.3343, 0.0141], ["C", 0.6606, 0.6638, 0.0127], ["C", 0.8307, 0.998, 0.0148], ["C", 0.6641, 0.1676, 0.0144], ["C", 0.8322, 0.4992, 0.0117], ["C", 0.9985, 0.8301, 0.014], ["C", 0.9945, 0.3294, 0.0133], ["Si", 0.1652, 0.6656, 0.0566], ["Si", 0.3333, 0.9994, 0.057], ["Si", 0.1657, 0.1647, 0.0567], ["Si", 0.3332, 0.4995, 0.0576], ["Si", 0.4987, 0.8334, 0.0572], ["Si", 0.4991, 0.334, 0.0566], ["Si", 0.6651, 0.6656, 0.0562], ["Si", 0.8333, 0.9999, 0.057], ["Si", 0.6662, 0.167, 0.0568], ["Si", 0.8336, 0.5, 0.0558], ["Si", 0.9999, 0.8327, 0.0566], ["Si", 0.9984, 0.3327, 0.0565], ["C", 0.1667, 0.5, 0.0709], ["C", 0.3333, 0.8333, 0.0709], ["C", 0.1667, 1.0, 0.0709], ["C", 0.3333, 0.3333, 0.0709], ["C", 0.5, 0.6667, 0.0709], ["C", 0.5, 0.1667, 0.0709], ["C", 0.6667, 0.5, 0.0709], ["C", 0.8333, 0.8333, 0.0709], ["C", 0.6667, 1.0, 0.0709], ["C", 0.8333, 0.3333, 0.0709], ["C", 0.0, 0.6667, 0.0709], ["C", 0.0, 0.1667, 0.0709], ["Si", 0.1667, 0.5, 0.1137], ["Si", 0.3333, 0.8333, 0.1137], ["Si", 0.1667, 1.0, 0.1137], ["Si", 0.3333, 0.3333, 0.1137], ["Si", 0.5, 0.6667, 0.1137], ["Si", 0.5, 0.1667, 0.1137], ["Si", 0.6667, 0.5, 0.1137], ["Si", 0.8333, 0.8333, 0.1137], ["Si", 0.6667, 1.0, 0.1137], ["Si", 0.8333, 0.3333, 0.1137], ["Si", 0.0, 0.6667, 0.1137], ["Si", 0.0, 0.1667, 0.1137], ["C", 0.1667, 0.6667, 0.1279], ["C", 0.3333, 0.0, 0.1279], ["C", 0.1667, 0.1667, 0.1279], ["C", 0.3333, 0.5, 0.1279], ["C", 0.5, 0.8333, 0.1279], ["C", 0.5, 0.3333, 0.1279], ["C", 0.6667, 0.6667, 0.1279], ["C", 0.8333, 0.0, 0.1279], ["C", 0.6667, 0.1667, 0.1279], ["C", 0.8333, 0.5, 0.1279], ["C", 0.0, 0.8333, 0.1279], ["C", 0.0, 0.3333, 0.1279], ["Si", 0.1667, 0.6667, 0.1706], ["Si", 0.3333, 0.0, 0.1706], ["Si", 0.1667, 0.1667, 0.1706], ["Si", 0.3333, 0.5, 0.1706], ["Si", 0.5, 0.8333, 0.1706], ["Si", 0.5, 0.3333, 0.1706], ["Si", 0.6667, 0.6667, 0.1706], ["Si", 0.8333, 0.0, 0.1706], ["Si", 0.6667, 0.1667, 0.1706], ["Si", 0.8333, 0.5, 0.1706], ["Si", 0.0, 0.8333, 0.1706], ["Si", 0.0, 0.3333, 0.1706], ["C", 1.0, 0.5, 0.1847], ["C", 0.1667, 0.8333, 0.1847], ["C", 0.0, 0.0, 0.1847], ["C", 0.1667, 0.3333, 0.1847], ["C", 0.3333, 0.6667, 0.1847], ["C", 0.3333, 0.1667, 0.1847], ["C", 0.5, 0.5, 0.1847], ["C", 0.6667, 0.8333, 0.1847], ["C", 0.5, 1.0, 0.1847], ["C", 0.6667, 0.3333, 0.1847], ["C", 0.8333, 0.6667, 0.1847], ["C", 0.8333, 0.1667, 0.1847], ["Si", 1.0, 0.5, 0.2274], ["Si", 0.1667, 0.8333, 0.2274], ["Si", 0.0, 0.0, 0.2274], ["Si", 0.1667, 0.3333, 0.2274], ["Si", 0.3333, 0.6667, 0.2274], ["Si", 0.3333, 0.1667, 0.2274], ["Si", 0.5, 0.5, 0.2274], ["Si", 0.6667, 0.8333, 0.2274], ["Si", 0.5, 1.0, 0.2274], ["Si", 0.6667, 0.3333, 0.2274], ["Si", 0.8333, 0.6667, 0.2274], ["Si", 0.8333, 0.1667, 0.2274], ["C", 0.1667, 0.6667, 0.2417], ["C", 0.3333, 0.0, 0.2417], ["C", 0.1667, 0.1667, 0.2417], ["C", 0.3333, 0.5, 0.2417], ["C", 0.5, 0.8333, 0.2417], ["C", 0.5, 0.3333, 0.2417], ["C", 0.6667, 0.6667, 0.2417], ["C", 0.8333, 0.0, 0.2417], ["C", 0.6667, 0.1667, 0.2417], ["C", 0.8333, 0.5, 0.2417], ["C", 0.0, 0.8333, 0.2417], ["C", 0.0, 0.3333, 0.2417], ["H", 0.1667, 0.6667, 0.2658], ["H", 0.3333, 0.0, 0.2658], ["H", 0.1667, 0.1667, 0.2658], ["H", 0.3333, 0.5, 0.2658], ["H", 0.5, 0.8333, 0.2658], ["H", 0.5, 0.3333, 0.2658], ["H", 0.6667, 0.6667, 0.2658], ["H", 0.8333, 0.0, 0.2658], ["H", 0.6667, 0.1667, 0.2658], ["H", 0.8333, 0.5, 0.2658], ["H", 0.0, 0.8333, 0.2658], ["H", 0.0, 0.3333, 0.2658], ["O", 0.2086, 0.4738, 0.9206], ["Ti", 0.5018, 0.1947, 0.9377], ["Si", 0.9867, 0.2177, 0.6774], ["O", 0.77, 0.4924, 0.8765], ["Ti", 0.0698, 0.7564, 0.7354], ["O", 0.6118, 0.5087, 0.7071], ["O", 0.6396, 0.3282, 0.9631], ["O", 0.1846, 0.6722, 0.7292], ["O", 0.8344, 0.481, 0.7047], ["O", 0.711, 0.9465, 0.8583], ["O", 0.3948, 0.2305, 0.9082], ["O", 0.3519, 0.1932, 0.7467], ["O", 0.0252, 0.5672, 0.8216], ["O", 0.3313, 0.5527, 0.7636], ["O", 0.3573, 0.1709, 0.6562], ["O", 0.9448, 0.9395, 0.7646], ["Ti", 0.6929, 0.1982, 0.8202], ["O", 0.5676, 0.2429, 0.6988], ["Si", 0.3007, 0.4867, 0.9511], ["O", 0.2723, 0.7675, 0.8441], ["O", 0.6368, 0.9661, 0.9137], ["O", 0.9942, 0.1142, 0.7033], ["O", 0.1255, 0.0457, 0.8831], ["Si", 0.6597, 0.9958, 0.9485], ["Si", 0.8794, 0.4153, 0.6766], ["O", 0.1137, 0.2403, 0.7589], ["O", 0.1486, 0.6752, 0.9147], ["Si", 0.1564, 0.7329, 0.8169], ["Si", 0.3568, 0.6763, 0.8512], ["O", 0.9261, 0.6797, 0.7648], ["O", 0.0032, 0.816, 0.7038], ["Si", 0.9804, 0.431, 0.7998], ["O", 0.4497, 0.684, 0.8212], ["O", 0.4976, 0.0432, 0.7497], ["Ti", 0.5256, 0.6886, 0.7841], ["O", 0.4501, 0.7222, 0.8815], ["Si", 0.6656, 0.3984, 0.7157], ["O", 0.0202, 0.2232, 0.8701], ["Ti", 0.6486, 0.8217, 0.8897], ["O", 0.6494, 0.8379, 0.6559], ["Si", 0.6876, 0.5502, 0.8546], ["O", 0.858, 0.6873, 0.6543], ["O", 0.5162, 0.416, 0.8522], ["O", 0.1854, 0.835, 0.9636], ["Si", 0.5933, 0.9707, 0.7383], ["O", 0.3501, 0.1545, 0.9643], ["Ti", 0.6246, 0.4401, 0.7864], ["O", 0.5497, 0.9197, 0.7033], ["Si", 0.8957, 0.8279, 0.9405], ["O", 0.0102, 0.5217, 0.6544], ["O", 0.8303, 0.6847, 0.9624], ["Si", 0.7808, 0.3526, 0.888], ["O", 0.6604, 0.376, 0.7516], ["O", 0.9986, 0.9716, 0.6545], ["O", 0.3239, 0.6398, 0.9653], ["O", 0.8079, 0.3457, 0.7957], ["Si", 0.2946, 0.0866, 0.8891], ["O", 0.782, 0.8295, 0.9178], ["O", 0.2333, 0.5048, 0.8549], ["O", 0.2961, 0.9598, 0.9097], ["Ti", 0.9108, 0.7964, 0.7922], ["Si", 0.0022, 0.8297, 0.668], ["O", 0.7366, 0.3418, 0.654], ["Si", 0.2123, 0.6065, 0.7601], ["O", 0.7683, 0.0752, 0.742], ["O", 0.3322, 0.3901, 0.7131], ["O", 0.9423, 0.3251, 0.6944], ["O", 0.803, 0.1378, 0.9628], ["Si", 0.074, 0.5079, 0.9253], ["O", 0.354, 0.1035, 0.8546], ["Ti", 0.4034, 0.263, 0.8306], ["O", 0.6492, 0.8542, 0.9653], ["Si", 0.777, 0.9517, 0.8258], ["O", 0.5496, 0.8331, 0.7602], ["O", 0.4918, 0.6624, 0.7006], ["O", 0.8516, 0.1429, 0.6537], ["O", 0.5206, 0.0168, 0.9622], ["O", 0.6887, 0.6895, 0.8668], ["Si", 0.1632, 0.822, 0.9275], ["O", 0.1478, 0.8372, 0.6539], ["O", 0.3315, 0.0078, 0.7028], ["O", 0.0132, 0.4926, 0.9601], ["Si", 0.4709, 0.5056, 0.6937], ["O", 0.9395, 0.4098, 0.903], ["Si", 0.3526, 0.0466, 0.7387], ["O", 0.7449, 0.5665, 0.8187], ["O", 0.4758, 0.4852, 0.6574], ["O", 0.0767, 0.8296, 0.8141], ["O", 0.1346, 0.3067, 0.6572], ["O", 0.9491, 0.998, 0.8327], ["Ti", 0.9474, 0.0881, 0.7432], ["O", 0.031, 0.328, 0.8161], ["O", 0.61, 0.5884, 0.7692], ["O", 0.1773, 0.3363, 0.9663], ["Si", 0.4433, 0.1151, 0.6777], ["O", 0.2399, 0.727, 0.7863], ["O", 0.7388, 0.061, 0.8076], ["Ti", 0.3053, 0.336, 0.7533], ["O", 0.5459, 0.24, 0.8103], ["O", 0.3666, 0.718, 0.657], ["Si", 0.0629, 0.1045, 0.8579], ["O", 0.6506, 0.2426, 0.9092], ["O", 0.5017, 0.0339, 0.6551], ["Si", 0.5124, 0.7913, 0.6788], ["O", 0.4132, 0.3639, 0.7925], ["O", 0.975, 0.9707, 0.9628], ["O", 0.733, 0.8103, 0.8047], ["O", 0.203, 0.2401, 0.8377], ["O", 0.4545, 0.4934, 0.9612], ["O", 0.2031, 0.9188, 0.7533], ["Si", 0.1258, 0.3447, 0.8454], ["O", 0.017, 0.8222, 0.9198], ["O", 0.0523, 0.4692, 0.767], ["O", 0.7649, 0.2617, 0.8564]]}, "definitions": "The barrier for holes is the channel's valence edge less the insulator's, and that for electrons is the insulator's conduction edge less the channel's. By our own rule, the glass's valence edge passes over one filled level for every 20 anions, which in oxides usually puts it 0.2 to 0.7 eV under the highest, and with nitrogen can put it further. Its conduction edge passes over up to as many empty levels that are spread over fewer than ten atoms.", "run_times": ["r²SCAN and HSE06 on the channel's crystal (8 atoms): 8 s on 16 vCPUs (Intel Xeon).", "melt, quench and vibrations of the glass with PET-MAD, 6 runs (111 atoms): 951 to 2,157 s each on 4 vCPUs (AMD EPYC, Intel Xeon).", "r²SCAN relaxation of the glass in the DFT code, 6 runs (111 atoms): 108 to 285 s each on 16 vCPUs (AMD EPYC).", "levels of the glass in the DFT code, once with HSE06 and twice with dielectric-dependent PBE0, 6 runs (111 atoms): 272 to 908 s each on 16 vCPUs (AMD EPYC, Intel Xeon).", "melt and quench of the insulator on the channel with PET-MAD, 10 runs (282 atoms): 1,135 to 5,177 s each on 16 vCPUs (AMD EPYC).", "r²SCAN relaxation of the stack in the DFT code, 10 runs (378 atoms): 194 to 346 s each on 16 vCPUs (AMD EPYC, Intel Xeon)."]}